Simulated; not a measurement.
{"formula": "Sc3MoO6", "space_group": "R-3", "property": "band gap", "method": {"name": "HSE06, without phonons or spin–orbit coupling", "program": "our DFT code", "known_error": "In our one test on a magnet of a 4d or 5d metal HSE06's gap was about 2 eV wider than the measured one, and in 44 magnetic insulators of 3d metals it missed by 0.7 eV on average."}, "notes": ["Whether the gap is direct is judged in the zone of the magnetic cell, which is twice as large as the crystal's primitive cell and folds its bands.", "Excitations within a partly filled d shell can absorb light far below this gap.", "An atomic sphere holds only a third to three quarters of a 4d or 5d ion's spin.", "The remaining notes are on the crystal's structure and ground state.", "The gap in r²SCAN+U may be too narrow, but a U on Mo or W can also open a gap in a crystal that is really a metal.", "r²SCAN+U can choose the wrong magnetic order, or give one to a crystal that really has none.", "In r²SCAN+U, our DFT code puts Mo₂O₃, of which our lists have no measured sample, 0.2 eV per Mo below a mixture of Mo and MoO₂, while VASP, whose U acts on differently defined d orbitals, puts it 0.1 above. So the energy of a reaction in which trivalent Mo changes its valence is unsure by a few tenths of an eV per Mo, which can bear on the energy above the hull."], "caution": "Some of these results are doubtful; see the notes after them.", "structure": {"cell": {"a": 8.915, "c": 10.51}, "sites": [["Sc", "18f", 0.0403, 0.2658, 0.2083], ["Mo", "3a", 0, 0, 0], ["Mo", "3b", 0, 0, 0.5], ["O", "18f", 0.0213, 0.218, 0.4005], ["O", "18f", 0.0272, 0.1875, 0.8674]], "relaxed_in": "r²SCAN+U (U = 2.7 eV on Mo)", "starting_structure": "a calculated one from the Alexandria database"}, "values": {"band_gap_eV": 3.12, "gap_type": "indirect", "least_direct_gap_eV": 3.15, "sizes_of_the_largest_moments_within_atomic_spheres_μB": {"Mo": 1.71}}, "ground_state": {"method": "r²SCAN+U", "program": "our DFT code", "energy_above_hull_meV_per_atom": 18, "band_gap_eV": 3.04, "magnetic_order": "antiferromagnetic"}, "notes_on_the_results": {"notes": ["HSE06 can hold up moments and open a false gap in a compound of a 4d or 5d metal that is really a metal, as many ruthenates and molybdates are."]}, "run_times": {"this_property": ["Our DFT code, HSE06 single point with band energies (40 atoms, 16 k-points, bands at 1 k-point, spin-polarised): 3.0 min on 32 vCPUs (Intel Xeon).", "Our DFT code, PBEsol+U single point (40 atoms, 9 k-points, spin-polarised): 15 s on 4 vCPUs (AMD EPYC).", "Our DFT code, HSE06 single point (40 atoms, 16 k-points, spin-polarised): 2.3 min on 16 vCPUs (AMD EPYC).", "Together these used 2.2 vCPU-hours."]}}